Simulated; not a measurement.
{"formula": "La2Pd3AuP4", "space_group": "P-4m2", "property": "electric field gradients and quadrupole couplings", "method": {"name": "r²SCAN", "program": "dft", "known_error": "In our tests on 74 crystals, 83 quadrupole couplings of various elements lay typically 10% from the measured ones, and within 25% four times in five, though small ones can be far off."}, "notes": ["Spin–orbit coupling is left out, which can move the gradients at and beside Au. In our tests it moved some heavy elements' by next to nothing, and Bi's in Bi₂Se₃ by over half."], "caution": "Some of these results are doubtful; see the notes after them.", "structure": {"cell": {"a": 4.38, "c": 9.618}, "sites": [["La", "2g", 0, 0.5, 0.2579], ["Pd", "1a", 0, 0, 0], ["Pd", "2g", 0, 0.5, 0.6093], ["Au", "1b", 0.5, 0.5, 0], ["P", "1c", 0.5, 0.5, 0.5], ["P", "1d", 0, 0, 0.5], ["P", "2g", 0, 0.5, 0.8612]], "relaxed_in": "r²SCAN", "starting_structure": "a calculated one from the Alexandria database"}, "values": {"sites": null}, "ground_state": {"method": "r²SCAN", "program": "dft", "energy_above_hull_meV_per_atom": 56, "magnetic_order": "none"}, "notes_on_the_results": {"notes": ["The gradients are for atoms at rest. Vzz is the tensor's principal value of largest size, in 10²¹ V/m², and η its asymmetry. C_Q is the size of eQVzz/h, for ¹⁹⁷Au, which has spin 3/2 and Q = +547 mb (Stone, IAEA, INDC(NDS)-0833, 2021). A site's number counts its element's sites in the structure's order. None is given as a value, since a gradient at Au didn't settle.", "The gradient at Au didn't settle, since its Vzz of about +0.08 changes by 0.07 on a coarser mesh of k-points.", "Vzz at other sites: La −2.64, Pd1 +0.83, Pd2 −1.41, P1 −4.40, P2 −4.87, P3 −2.42. Vzz at Pd is unsure, since it's what is left of large parts that cancel, on which our codes have disagreed.", "At another element's site that isn't called unsure, a coarser mesh of k-points may change the gradient by up to a quarter, or by 0.04 × 10²¹ V/m² where it is small."]}, "run_times": {"this_property": ["r²SCAN single point with electric field gradients (10 atoms, 2,028 k-points, 800 eV cutoff): 81 s on 16 vCPUs (AMD EPYC).", "r²SCAN single point with electric field gradients (10 atoms, 1,024 k-points, 800 eV cutoff): 2.9 min on 4 vCPUs (AMD EPYC).", "Together these used 33 vCPU-minutes."]}}